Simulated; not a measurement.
{"formula": "CsNbSeS2", "space_group": "P-1", "property": "magnetic ground state among collinear orders", "method": {"name": "r²SCAN+rVV10", "program": "dft", "known_error": "On metals with no moment on V to Ni or in an f shell in our tests, it told rightly whether a magnet has a net moment or is an antiferromagnet in 4 of 7, gave moments to 7 of 18 that have no magnetic order, and made weak magnets' moments several times too large. Its competing phases and elements may have used any of our builds. Put on one zero, their energies agreed within 0.13 meV per atom in nine of ten, but about one magnetic run in fifty ended in another state."}, "notes": ["The moments are spins alone, and a site's is that within a sphere whose radius is about 0.4 of its atom's shortest bond."], "caution": "Some of these results are doubtful; see the notes after them.", "values": {"magnetic_order": "antiferromagnetic", "kind_of_order_is_decided_in_this_method": true, "net_moment_μB_per_formula_unit": 0.0, "site_moments_μB": {"Nb": [0.31, -0.31]}, "list_of_orders": [{"order": "the ground state's order (spins opposed in none of the Nb–Nb pairs at 3.14 Å, none at 3.23 Å, none at 6.47 Å and all at 7.00 Å)", "energy_meV_per_magnetic_atom": -4.2}, {"order": "spins opposed in none of the Nb–Nb pairs at 3.14 Å, all at 3.23 Å, none at 6.47 Å and none at 7.00 Å", "energy_meV_per_magnetic_atom": -2.7}, {"order": "spins opposed in none of the Nb–Nb pairs at 3.14 Å, all at 3.23 Å, all at 6.47 Å and none at 7.00 Å", "energy_meV_per_magnetic_atom": -2.2}, {"order": "spins opposed in none of the Nb–Nb pairs at 3.14 Å, all at 3.23 Å, none at 6.47 Å and all at 7.00 Å", "energy_meV_per_magnetic_atom": -2.1}, {"order": "parallel spins", "energy_meV_per_magnetic_atom": 0}, {"order": "spins opposed in all of the Nb–Nb pairs at 3.14 Å, none at 3.23 Å, none at 6.47 Å and all at 7.00 Å (0.2 μB on Nb)", "energy_meV_per_magnetic_atom": 5.8}]}, "structure": {"cell": {"a": 6.149, "b": 7.529, "c": 8.285, "alpha": 122.97, "beta": 94.58, "gamma": 105.26}, "sites": [["Cs", "2i", 0.2881, 0.2926, 0.1292], ["Nb", "2i", 0.2286, 0.9435, 0.5055], ["Se", "2i", 0.1804, 0.6695, 0.6036], ["S", "2i", 0.1696, 0.2847, 0.7074], ["S", "2i", 0.3857, 0.8935, 0.2429]], "relaxed_in": "r²SCAN+rVV10", "starting_structure": "a calculated one from the Open Quantum Materials Database"}, "ground_state": {"method": "r²SCAN+rVV10", "program": "dft", "energy_above_hull_meV_per_atom": 83}, "notes_on_the_results": {"notes": ["By their coarse meshes of k-points, the list's energies can be several meV off.", "The crystal's relaxation moved far from the starting structure.", "Spins are parallel out to 6.47 Å, and opposed in all of the Nb–Nb pairs at 6.94 Å and in all at 7.39 Å. The spins form alternating (001) layers, 6.7 Å apart. DFT often gives a metal weak moments that the real one lacks, so this one's may not be real.", "This is the lowest state found from 22 collinear starts. The list's distances and energies, per Nb, are from rougher runs with fewer k-points, on the structure relaxed from parallel spins. With the two compared states relaxed and with the full k-points, this state lies 4.6 meV per Nb below parallel spins. The list leaves out further states, from −0.6 up."]}}